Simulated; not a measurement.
{"formula": "Ca8CdTl2", "space_group": "C2/m", "property": "magnetic ground state among collinear orders", "method": {"name": "r²SCAN", "program": "dft", "known_error": "On metals with no moment on V to Ni or in an f shell in our tests, it told rightly whether a magnet has a net moment or is an antiferromagnet in 4 of 7, gave moments to 7 of 18 that have no magnetic order, and made weak magnets' moments several times too large. Its competing phases and elements may have used any of our builds. Put on one zero, their energies agreed within 0.13 meV per atom in nine of ten, but about one magnetic run in fifty ended in another state."}, "notes": ["The moments are spins alone, and a site's is that within a sphere whose radius is about 0.4 of its atom's shortest bond.", "A label such as Ca1 counts that element's sites, in the structure's order.", "The values with spin–orbit coupling rest on a further run, with no atom moved and the spins started along c. All the others leave it out.", "The polarisation is averaged over about 0.1 eV."], "caution": "Some of these results are doubtful; see the notes after them.", "values": {"magnetic_order": "ferromagnetic", "kind_of_order_is_decided_in_this_method": true, "net_moment_μB_per_formula_unit": 0.19, "magnetisation_T": 0.006, "site_moments_μB": {"Ca1": 0.03, "Cd": -0.06}, "spin_polarisation_at_fermi_level_percent": 24, "with_spin_orbit": {"net_spin_moment_μB_per_formula_unit": 0.25}, "without_it_on_the_same_k_points": {"net_spin_moment_μB_per_formula_unit": 0.22}, "list_of_orders": [{"order": "parallel spins", "energy_meV_per_magnetic_atom": 0}, {"order": "no moments", "energy_meV_per_magnetic_atom": 1.4}]}, "structure": {"cell": {"a": 19.056, "b": 5.413, "c": 7.618, "beta": 110.26}, "sites": [["Ca", "4i", 0.0985, 0, 0.452], ["Ca", "4i", 0.1677, 0, 0.9554], ["Ca", "4i", 0.3006, 0, 0.7005], ["Ca", "4i", 0.4722, 0, 0.2159], ["Cd", "2a", 0, 0, 0], ["Tl", "4i", 0.3196, 0, 0.3033]], "relaxed_in": "r²SCAN", "starting_structure": "a calculated one from the Open Quantum Materials Database"}, "ground_state": {"method": "r²SCAN", "program": "dft", "energy_above_hull_meV_per_atom": 0}, "notes_on_the_results": {"notes": ["By their coarse meshes of k-points, the list's energies can be several meV off.", "DFT often gives a metal weak moments that the real one lacks, so this one's may not be real.", "This is the lowest state found from seven collinear starts. The list's distances and energies, per Cd, are from rougher runs with fewer k-points, on the structure relaxed from parallel spins. With the full k-points, and relaxed only where that promised a gain, the best other state lies 5.1 meV per Cd higher."]}}